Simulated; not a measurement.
{"formula": "Co5Al2SiB2", "space_group": "P4/mbm", "property": "Bader charges", "method": {"name": "r²SCAN, with Bader's analysis of the density", "program": "our DFT code", "known_error": "In our tests on over 100 crystals, our DFT code's and VASP's mean charges of an element differed by 0.01 e in the median, and by about 0.3 e at most, in perchlorates, where our DFT code's match a calculation with all the electrons."}, "notes": ["Sites are numbered by element in the order of the structure's list, and are given only where an element's atoms differ by 0.05 e or more.", "A Bader charge is not an oxidation state: in a salt it's usually smaller, and in an alloy it also counts how the atoms share the space.", "Our own script averages the atoms' charges, and gives any maximum of the density on a bond between two like atoms of a non-metal or metalloid to those atoms.", "Electrons between the atoms, as in an electride, count as an atom's unless the density has a maximum there.", "The remaining notes are on the crystal's structure and ground state.", "r²SCAN puts the magnetic metals Cr, Fe and Co too low in energy beside many of their compounds, so one that has been made can seem unstable, most of all where that element is among its competing phases."], "caution": "The crystal's structure or ground state is in some doubt; see the notes after the results.", "values": {"mean_charges_e": {"Co": -0.69, "Al": 2.15, "Si": 0.37, "B": -0.61}, "charges_of_unlike_sites_e": {"Co1": -0.87, "Co2": -0.65}, "mean_basin_volumes_Å3": {"Co": 12.2, "Al": 4.9, "Si": 10.7, "B": 8.0}}, "structure": {"cell": {"a": 8.432, "c": 2.746}, "sites": [["Co", "2c", 0, 0.5, 0.5], ["Co", "8j", 0.0727, 0.2111, 0.5], ["Al", "4g", 0.1742, 0.6742, 0], ["Si", "2a", 0, 0, 0], ["B", "4g", 0.3754, 0.8754, 0]], "relaxed_in": "r²SCAN", "starting_structure": "a calculated one from the Alexandria database"}, "ground_state": {"method": "r²SCAN", "program": "our DFT code", "energy_above_hull_meV_per_atom": 13, "magnetic_order": "ferromagnetic", "kind_of_order_is_decided_in_this_method": false}, "notes_on_the_results": {"notes": ["The remaining notes are on the crystal's structure and ground state.", "The magnetic order is undecided, since the lowest states are too close to rank with confidence. DFT often gives a metal weak moments that the real one lacks, so this one's may not be real."]}, "run_times": {"this_property": ["Our DFT code, r²SCAN single point with Bader charges (20 atoms, 450 k-points, spin-polarised): 61 s on 16 vCPUs (AMD EPYC)."]}}